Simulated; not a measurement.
{"material": "amorphous SiO₂/largely crystalline HfO₂ with an oxide layer of 75% Ho and 25% Nb", "family": "dipole layers between amorphous silica and largely crystalline hafnia", "design": {"dopant": "Nb", "codopant": "Ho", "share": 75}, "added_cations_1e14_per_cm2": {"Ho": 5.44, "Nb": 1.81}, "method": "Learned potentials made this structure. NEP89 quenched the two films, and PET-MAD relaxed them, and then, with every mass set to 25 u, melted the middle of the stack at 5000 K, held it at 3200 K for 4.5 ps, cooled it to 1400 K in 9 ps and then to 100 K, and relaxed it. r²SCAN in our DFT code at 500 eV (PAW, Γ point, dipole correction) then relaxed it for up to 12 steps, towards 0.12 eV/Å. Atoms tagged 0 stayed where the potentials put them, and those tagged 2 moved as one body. The undoped stacks' and crystalline oxides' values were calculated beforehand in our DFT code, with the same PAW files. A threshold shift is the vacuum step of a blank, which is the same stack with a layer of HfO₂, less this stack's. The learned potential is poor for open 4f shells, so it melted Y in place of Ho, and only the DFT relaxation tells the two apart. There Ho is trivalent, with its 4f electrons held in the core, so their levels are left out of the gap.", "check_against_measurements": "This method missed its check: for six elements, differences between mean shifts were 0.32 V off, where 0.25 was allowed and predicting no change gives 0.44. That supports a large change's direction, and not its size. The other quantities are unchecked. No measured shift was compared for Ho. No measured shift was compared for Nb.", "limits": "There is no silicon channel, gate metal or fixed charge, and the layer was put at the interface by hand. The potentials have no explicit long-range electrostatics. PET-MAD's energies favour large dipoles more than r²SCAN's do, so it probably exaggerates differences between layers. The slab's free faces can set its gap. The melt's height is fixed by an assumed volume for each oxide, which the added thickness mostly repeats.", "note": "This is one small glass. Its step scatters from glass to glass by 0.6 to 1.2 V, depending on the layer, so only the mean of many is a prediction. A state's shares are as our DFT code divides it among the atoms, and another division would give other shares.", "caution": "Some of these results are doubtful; see the notes after them.", "zero_of_the_shifts": "The blank only adds HfO₂ to HfO₂, which should shift nothing, yet its vacuum step lies 0.26 ± 0.05 V from that of the stack with no layer, for an unknown cause. So the zero of these shifts is unsure by about that much, and those from the blank were mostly more negative than the measured ones.", "threshold_shift_of_all_cells_V": {"mean": -0.393, "standard_error": 0.077, "cells": 127, "mean_from_the_stack_with_no_layer": -0.137}, "r2SCAN": {"vacuum_step_hafnia_less_silica_eV": -1.559, "slab_gap_eV": 3.569, "highest_filled_state_shares": {"O": 0.94, "Si": 0.0, "Hf": 0.04, "Ho": 0.02, "Nb": 0.0}, "lowest_empty_state_shares": {"O": 0.34, "Si": 0.0, "Hf": 0.04, "Ho": 0.03, "Nb": 0.59}, "threshold_shift_V": -0.444, "largest_force_left_eV_per_angstrom": 0.066, "dopants": {"Ho": {"effective_coordination_number": 5.35, "oxygen_bond_angstrom": 2.248, "share_of_its_oxygens_on_Si": 0.42, "share_of_its_oxygens_on_Hf": 0.58}, "Nb": {"effective_coordination_number": 5.03, "oxygen_bond_angstrom": 1.944, "share_of_its_oxygens_on_Si": 0.0, "share_of_its_oxygens_on_Hf": 0.75}}, "Si_O_Si_bridges": 43, "oxygens_on_one_Si": 10, "O_O_bonds": 0}, "structure_from_the_learned_potentials": {"cell_angstrom": [10.5, 10.5, 30.0], "elements": "O O Si O Si Si Si O O O O Si O O O O O O O Si O Si O Si O Si Si O O Si O Si O O O O O Si O O Si O Si Si O O Si O O O O Si Si O O O Si O Si O O O O O O O O Si O Si Si O Hf O O Hf O Hf O O Hf O Hf O O O O O Hf Hf O O Hf O O O O Hf O O Hf O O O O O O O Hf Hf O O O O Hf O Hf O Hf Hf O O Hf Hf Hf O O Hf O O Hf O Hf O O O O Hf O Hf O O O O Ho O O O O O Ho O O Ho O Ho Nb O Nb O Ho O O O O Ho", "tags": "0111000110110110100101010110110110111100010001011111101100011000100111012211111112222121122112112121121111221221212222211222112122222111221121211111111111111111111111", "positions_angstrom": [[1.367, 3.552, 9.275], [1.462, 4.142, 11.974], [6.918, 4.859, 9.832], [6.073, 4.423, 13.356], [2.68, 0.043, 7.48], [1.785, 3.06, 7.779], [7.221, 2.867, 6.164], [3.214, 8.184, 13.617], [9.116, 10.037, 11.217], [1.906, 1.447, 7.712], [6.519, 10.043, 11.621], [3.237, 7.395, 12.229], [5.672, 4.278, 8.867], [0.294, 7.794, 13.945], [4.228, 6.136, 12.708], [3.459, 10.0, 8.826], [3.948, 2.972, 12.993], [0.466, 3.497, 6.854], [2.461, 7.602, 8.806], [9.675, 2.022, 14.257], [6.526, 1.433, 5.763], [0.312, 6.946, 12.58], [8.234, 2.994, 7.516], [7.697, 10.444, 10.614], [9.153, 5.465, 6.786], [5.801, 5.78, 12.484], [8.605, 2.622, 11.335], [6.089, 9.77, 6.997], [7.722, 1.54, 10.539], [5.667, 0.215, 12.793], [8.081, 5.749, 9.104], [10.471, 9.181, 11.093], [10.132, 2.592, 10.832], [5.876, 3.805, 6.377], [4.168, 0.426, 12.238], [9.94, 7.632, 11.416], [6.093, 5.758, 10.915], [1.183, 3.032, 10.829], [10.291, 7.312, 8.099], [7.688, 7.738, 7.574], [4.943, 3.433, 7.687], [2.567, 1.128, 14.141], [8.811, 6.591, 7.907], [9.366, 3.856, 6.634], [3.839, 0.305, 6.332], [3.829, 8.19, 10.955], [5.399, 0.698, 6.729], [2.149, 1.824, 11.374], [8.728, 2.331, 12.958], [6.624, 7.028, 13.143], [10.236, 5.524, 13.222], [1.016, 4.473, 13.508], [6.508, 8.177, 14.274], [5.242, 8.067, 8.787], [7.795, 3.942, 10.866], [7.929, 8.358, 15.008], [3.756, 8.474, 9.358], [8.5, 3.417, 5.244], [6.584, 8.789, 8.164], [8.984, 2.277, 15.766], [0.36, 3.15, 14.199], [1.533, 9.385, 7.183], [3.312, 3.668, 7.477], [7.314, 9.8, 9.213], [7.611, 10.356, 16.894], [0.505, 9.265, 9.576], [5.182, 1.82, 7.919], [3.118, 1.593, 12.67], [5.61, 7.666, 15.555], [5.347, 3.021, 13.834], [1.046, 8.33, 8.362], [1.091, 9.648, 12.116], [8.297, 9.765, 23.221], [4.799, 0.701, 24.749], [5.731, 3.716, 18.796], [1.319, 0.562, 19.319], [1.296, 9.672, 21.074], [6.798, 8.558, 17.034], [8.206, 8.837, 20.868], [4.786, 9.441, 21.053], [9.821, 2.802, 20.666], [10.044, 5.633, 22.94], [1.292, 4.514, 23.225], [3.047, 0.377, 22.937], [3.045, 5.624, 22.931], [10.196, 1.611, 18.519], [10.047, 0.382, 22.929], [4.746, 1.701, 20.855], [1.184, 5.571, 19.615], [6.546, 7.1, 24.322], [1.294, 0.699, 24.75], [2.867, 8.394, 16.068], [4.789, 0.371, 19.224], [1.292, 3.141, 24.7], [0.164, 8.587, 16.376], [8.052, 7.13, 17.44], [4.791, 3.143, 24.704], [8.424, 5.43, 18.715], [3.044, 3.099, 22.743], [2.998, 4.568, 19.234], [6.555, 2.744, 20.594], [8.294, 5.953, 24.756], [6.159, 1.661, 13.378], [1.368, 4.343, 21.182], [9.81, 6.618, 19.634], [1.201, 1.878, 20.8], [10.045, 8.356, 22.743], [6.545, 8.354, 22.739], [6.337, 8.04, 20.559], [10.046, 7.103, 24.328], [4.796, 5.951, 24.745], [1.384, 7.092, 20.947], [10.047, 3.106, 22.742], [8.296, 1.694, 20.969], [3.046, 7.098, 24.318], [3.046, 8.35, 22.734], [10.047, 1.849, 24.323], [6.547, 0.382, 22.932], [6.547, 1.847, 24.327], [3.108, 3.001, 20.642], [10.289, 4.163, 19.125], [8.297, 0.7, 24.749], [1.296, 9.764, 23.221], [3.046, 1.848, 24.328], [10.142, 8.351, 20.567], [1.946, 7.036, 18.352], [8.295, 8.395, 24.695], [2.993, 8.266, 20.671], [4.795, 8.392, 24.693], [8.298, 3.141, 24.697], [4.795, 4.51, 23.224], [6.547, 5.629, 22.933], [8.296, 4.516, 23.227], [2.917, 9.49, 19.009], [6.55, 1.287, 19.134], [8.24, 4.278, 20.846], [1.298, 8.393, 24.694], [4.797, 9.764, 23.221], [4.815, 4.254, 21.108], [10.179, 3.377, 17.179], [1.298, 5.952, 24.751], [9.866, 5.328, 16.903], [6.541, 3.102, 22.746], [5.929, 8.97, 18.804], [1.516, 9.608, 14.191], [5.138, 2.947, 15.44], [4.808, 0.782, 17.242], [4.549, 5.928, 17.382], [5.829, 9.605, 13.953], [1.788, 6.756, 11.921], [6.68, 2.058, 17.084], [2.076, 5.184, 14.475], [1.609, 0.19, 17.077], [9.525, 6.931, 15.528], [6.696, 6.257, 19.562], [9.733, 0.108, 16.778], [1.753, 8.667, 17.464], [0.079, 9.383, 18.853], [4.833, 5.332, 19.068], [10.212, 0.52, 14.528], [3.64, 6.524, 15.244], [1.559, 3.167, 16.846], [8.092, 3.628, 17.9], [4.424, 6.93, 20.325], [3.043, 1.644, 19.014], [3.096, 1.827, 16.321]]}, "structure_after_r2SCAN": {"cell_angstrom": [10.5, 10.5, 30.0], "elements": "O O Si O Si Si Si O O O O Si O O O O O O O Si O Si O Si O Si Si O O Si O Si O O O O O Si O O Si O Si Si O O Si O O O O Si Si O O O Si O Si O O O O O O O O Si O Si Si O Hf O O Hf O Hf O O Hf O Hf O O O O O Hf Hf O O Hf O O O O Hf O O Hf O O O O O O O Hf Hf O O O O Hf O Hf O Hf Hf O O Hf Hf Hf O O Hf O O Hf O Hf O O O O Hf O Hf O O O O Ho O O O O O Ho O O Ho O Ho Nb O Nb O Ho O O O O Ho", "tags": "0111000110110110100101010110110110111100010001011111101100011000100111012211111112222121122112112121121111221221212222211222112122222111221121211111111111111111111111", "positions_angstrom": [[1.367, 3.552, 9.275], [1.313, 4.278, 11.847], [6.814, 4.992, 9.832], [5.766, 4.562, 13.226], [2.68, 0.043, 7.48], [1.785, 3.06, 7.779], [7.221, 2.867, 6.164], [2.87, 8.297, 13.562], [9.093, 10.354, 11.065], [1.906, 1.447, 7.712], [6.498, 10.29, 11.642], [2.959, 7.53, 12.165], [5.672, 4.278, 8.867], [-0.027, 7.871, 13.885], [3.93, 6.249, 12.599], [3.459, 10.0, 8.826], [3.623, 3.084, 12.823], [0.466, 3.497, 6.854], [2.461, 7.602, 8.806], [9.387, 2.159, 14.093], [6.526, 1.433, 5.763], [0.027, 7.08, 12.479], [8.234, 2.994, 7.516], [7.614, 10.625, 10.535], [9.153, 5.465, 6.786], [5.511, 5.933, 12.38], [8.39, 2.751, 11.211], [6.089, 9.77, 6.997], [7.548, 1.709, 10.31], [5.431, 0.421, 12.655], [8.081, 5.749, 9.104], [10.329, 9.331, 11.028], [9.901, 2.839, 10.698], [5.876, 3.805, 6.377], [3.996, 0.638, 11.958], [9.645, 7.85, 11.369], [5.921, 5.943, 10.824], [0.978, 3.126, 10.779], [10.291, 7.312, 8.099], [7.688, 7.738, 7.574], [4.943, 3.433, 7.687], [2.347, 1.162, 14.0], [8.811, 6.591, 7.907], [9.366, 3.856, 6.634], [3.839, 0.305, 6.332], [3.728, 8.296, 10.962], [5.399, 0.698, 6.729], [1.791, 1.839, 11.337], [8.439, 2.359, 12.795], [6.3, 7.176, 13.1], [9.975, 5.613, 12.982], [0.75, 4.595, 13.337], [6.054, 8.384, 14.149], [5.242, 8.067, 8.787], [7.56, 4.092, 10.946], [7.441, 8.72, 14.892], [3.756, 8.474, 9.358], [8.5, 3.417, 5.244], [6.584, 8.789, 8.164], [8.634, 2.507, 15.54], [0.11, 3.227, 13.949], [1.533, 9.385, 7.183], [3.312, 3.668, 7.477], [7.314, 9.8, 9.213], [7.063, 10.713, 16.755], [0.505, 9.265, 9.576], [5.182, 1.82, 7.919], [2.864, 1.656, 12.531], [5.139, 7.89, 15.424], [4.979, 3.203, 13.71], [1.046, 8.33, 8.362], [0.919, 9.74, 12.097], [7.572, 10.202, 23.007], [4.074, 1.138, 24.534], [5.197, 4.194, 18.67], [0.685, 0.958, 19.134], [0.596, 10.061, 20.853], [6.242, 8.908, 16.883], [7.522, 9.25, 20.658], [4.073, 9.856, 20.836], [9.173, 3.197, 20.476], [9.32, 6.07, 22.726], [0.568, 4.951, 23.011], [2.322, 0.814, 22.723], [2.321, 6.062, 22.716], [9.581, 1.949, 18.294], [9.322, 0.819, 22.715], [4.064, 2.126, 20.668], [0.483, 5.993, 19.468], [5.822, 7.538, 24.108], [0.57, 1.136, 24.536], [2.26, 8.486, 15.992], [4.121, 0.769, 19.06], [0.568, 3.578, 24.486], [-0.395, 8.867, 16.245], [7.457, 7.444, 17.26], [4.067, 3.58, 24.489], [7.733, 5.752, 18.544], [2.32, 3.536, 22.529], [2.308, 4.986, 19.08], [5.885, 3.14, 20.412], [7.569, 6.39, 24.542], [5.838, 1.833, 13.378], [0.613, 4.721, 20.976], [9.136, 7.019, 19.384], [0.533, 2.257, 20.617], [9.321, 8.793, 22.529], [5.821, 8.791, 22.525], [5.639, 8.464, 20.368], [9.322, 7.54, 24.114], [4.071, 6.388, 24.531], [0.619, 7.458, 20.881], [9.322, 3.543, 22.528], [7.627, 2.114, 20.782], [2.322, 7.535, 24.104], [2.321, 8.788, 22.52], [9.323, 2.286, 24.109], [5.823, 0.819, 22.718], [5.822, 2.284, 24.113], [2.411, 3.4, 20.432], [9.605, 4.533, 18.938], [7.573, 1.137, 24.535], [0.571, 10.202, 23.007], [2.322, 2.285, 24.114], [9.447, 8.741, 20.353], [1.482, 7.583, 18.542], [7.571, 8.832, 24.481], [2.263, 8.611, 20.439], [4.071, 8.83, 24.478], [7.573, 3.578, 24.483], [4.071, 4.947, 23.01], [5.822, 6.066, 22.719], [7.572, 4.954, 23.013], [2.294, 9.945, 18.853], [5.886, 1.694, 18.957], [7.547, 4.684, 20.588], [0.574, 8.83, 24.48], [4.073, 10.201, 23.007], [4.098, 4.674, 20.907], [9.62, 3.724, 16.989], [0.574, 6.389, 24.537], [9.448, 5.698, 16.723], [5.816, 3.54, 22.532], [5.28, 9.364, 18.592], [1.165, 9.731, 14.157], [4.657, 3.216, 15.297], [4.195, 1.14, 17.073], [3.898, 6.29, 17.27], [5.323, 9.756, 13.755], [1.503, 6.944, 11.788], [6.119, 2.326, 16.906], [1.779, 5.285, 14.342], [1.098, 0.462, 16.844], [8.995, 7.255, 15.386], [6.043, 6.688, 19.397], [9.194, 0.41, 16.589], [1.177, 9.027, 17.337], [-0.544, 9.763, 18.627], [4.187, 5.743, 18.978], [9.89, 0.66, 14.42], [3.205, 6.705, 15.153], [0.981, 3.408, 16.677], [7.481, 4.024, 17.527], [3.79, 7.329, 20.227], [2.388, 2.054, 18.818], [2.554, 2.136, 16.073]]}, "notes_on_the_results": {"known_limit": "Where our DFT code holds a lanthanide's 4f shell in the core, it uses pslibrary's PAW files with an added f projector. That projector was set by agreement with VASP, so a repeat in VASP isn't wholly independent. "}, "run_times": ["melt and quench of 2 cells with the learned potential PET-MAD, 64 runs (166 atoms): 2,017 to 4,886 s each on 4 vCPUs (AMD EPYC, Intel Xeon).", "r²SCAN relaxation in our DFT code, 128 runs (166 atoms): 128 to 1,450 s each on 16 vCPUs (AMD EPYC, Intel Xeon).", "HSE06 single point in our DFT code, 4 runs (166 atoms): 413 to 630 s each on 16 vCPUs (AMD EPYC)."]}